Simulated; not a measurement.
{"formula": "CrZrF6", "space_group": "I4/mmm", "property": "Bader charges", "method": {"name": "r²SCAN+U (U = 1 eV on Cr), with Bader's analysis of the density", "program": "our DFT code", "known_error": "In our tests on over 100 crystals, our DFT code's and VASP's mean charges of an element differed by 0.01 e in the median, and by about 0.3 e at most, in perchlorates, where our DFT code's match a calculation with all the electrons."}, "notes": ["A Bader charge is not an oxidation state: in a salt it's usually smaller, and in an alloy it also counts how the atoms share the space.", "Our own script averages the atoms' charges, and gives any maximum of the density on a bond between two like atoms of a non-metal or metalloid to those atoms.", "The remaining notes are on the crystal's structure and ground state.", "In our tests on five chlorides and bromides, the gap in r²SCAN with a U was up to 1.5 eV too narrow. We have tested no fluoride, whose gap may be several eV too narrow.", "r²SCAN+U can choose the wrong magnetic order, or give one to a crystal that really has none."], "caution": "The crystal's structure or ground state is in some doubt; see the notes after the results.", "values": {"mean_charges_e": {"Cr": 1.67, "Zr": 2.9, "F": -0.76}, "mean_basin_volumes_Å3": {"Cr": 10.5, "Zr": 9.9, "F": 16.8}}, "structure": {"cell": {"a": 5.701, "c": 8.592}, "sites": [["Cr", "2a", 0, 0, 0], ["Zr", "2b", 0, 0, 0.5], ["F", "4e", 0, 0, 0.2689], ["F", "8h", 0.2484, 0.2484, 0]], "relaxed_in": "r²SCAN+U (U = 1 eV on Cr)", "starting_structure": "a calculated one from the Materials Project"}, "ground_state": {"method": "r²SCAN+U", "program": "our DFT code", "energy_above_hull_meV_per_atom": 37, "magnetic_order": "antiferromagnetic"}, "notes_on_the_results": {"notes": ["The basins leave out 13% of the cell, where the density is under 0.001 electrons per bohr³.", "The remaining notes are on the crystal's structure and ground state.", "The lowest calculated mixture of competing phases rests on the fitted energy of Cr, with which that metal's compounds are usually off by 0.1 eV for each of its atoms, and seldom by over 0.3. Alloys and other metal-rich compounds of Cr are left out in r²SCAN+U, and one of them might lower the mixture."]}, "run_times": {"this_property": ["Our DFT code, r²SCAN+U single point with Bader charges (16 atoms, 216 k-points, spin-polarised): 24 s on 16 vCPUs (AMD EPYC)."]}}